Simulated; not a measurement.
{"formula": "BaNiScTe3", "space_group": "C2/m", "property": "relaxed structure and formation energy", "method": {"name": "r²SCAN+rVV10", "program": "dft"}, "notes": ["A learned potential took the relaxation's first steps, and DFT finished it. No distortion of lower symmetry was looked for, except any that an order of spins or orbitals brings, so the crystal may be unstable against one.", "The values with spin–orbit coupling rest on a further run, with no atom moved and the spins started along c. All the others leave it out.", "The hull is built from a list of measured and predicted phases of these elements, in the same method. Most of those were relaxed by a learned potential and then loosely by DFT, which in a few left the potential's cell as it was.", "In our tests the cohesive energies of 22 transition metals missed by 0.4 eV per atom on average, and a compound carries its elements' errors in proportion.", "The states at the Fermi level are averaged over about 0.1 eV.", "A label such as Sc1 counts that element's sites, in the structure's order.", "Our list of phases has no other structure of this formula, so none was compared.", "r²SCAN+rVV10 can give a metal moments that are too large, or that the real one lacks, and can choose the wrong order."], "structure": {"cell": {"a": 14.667, "b": 4.284, "c": 10.89, "beta": 91.37}, "sites": [["Ba", "4i", 0.2507, 0, 0.2533], ["Ni", "4i", 0.4686, 0, 0.7631], ["Sc", "2a", 0, 0, 0], ["Sc", "2c", 0, 0, 0.5], ["Te", "4i", 0.0652, 0, 0.7508], ["Te", "4i", 0.3657, 0, 0.9477], ["Te", "4i", 0.3704, 0, 0.5593]], "relaxed_in": "r²SCAN+rVV10", "before_relaxation": {"source": "a calculated one from the Alexandria database", "space_group": "Cmcm", "cell": {"a": 4.251, "b": 14.965, "c": 10.949}, "sites": [["Ba", "4c", 0, 0.2507, 0.25], ["Ni", "4c", 0, 0.5319, 0.25], ["Sc", "4a", 0, 0, 0], ["Te", "4c", 0, 0.9357, 0.25], ["Te", "8f", 0, 0.3688, 0.5562]]}}, "values": {"formation_energy_eV_per_atom": -1.289, "energy_above_hull_meV_per_atom": 70, "cohesive_energy_eV_per_atom": 4.43, "band_gap_eV": 0.0, "states_at_fermi_level_per_eV_per_atom": 0.3, "unenhanced_sommerfeld_coefficient_mJ_per_K2_per_mol_of_atoms": 0.7, "density_g_per_cm3": 6.06, "volume_Å3_per_atom": 28.5, "magnetic_order": "antiferromagnetic", "kind_of_order_is_decided_in_this_method": true, "net_moment_μB_per_formula_unit": 0.0, "formation_energy_with_spin_orbit_eV_per_atom": -1.282, "band_gap_with_spin_orbit_eV": 0.0, "states_at_fermi_level_with_spin_orbit_per_eV_per_atom": 0.31, "dimensions_of_bonding": 3, "is_polar": false, "nearest_neighbours_Å": {"Ni–Te": 2.54, "Sc–Te": 2.87, "Ba–Te": 3.45}, "neighbours": {"Ba": "8 Te at 3.45 to 3.77 Å", "Ni": "4 Te (1 at 2.54, 2 at 2.57 and 1 at 2.62 Å) and 2 Sc at 3.38 Å [NiTe₄ tetrahedron, angles 104 to 113°]", "Sc1": "6 Te (2 at 2.90 and 4 at 2.96 Å) and 4 Ni at 3.38 Å [ScTe₆ octahedron, angles 87 to 93°]", "Sc2": "6 Te (2 at 2.87 and 4 at 2.95 Å) [ScTe₆ octahedron, angles 87 to 93°]", "Te1": "2 Ni at 2.57 Å (113° apart), 2 Sc at 2.87 and 2.90 Å and 2 Ba at 3.45 Å", "Te2 and Te3": "1 Ni at 2.54 to 2.62 Å, 2 Sc at 2.95 to 2.96 Å and 3 Ba at 3.48 to 3.77 Å"}, "shortest_distances_of_other_pairs_Å": {"Ba–Ni": 3.87}, "lowest_mixture_of_other_formulas": [{"formula": "BaSc2Te4", "space_group": "Pnma", "share_of_atoms": 0.583, "formation_energy_eV_per_atom": -1.666, "structure_is_from": "the Materials Project"}, {"formula": "Ni3Te2", "space_group": "R32", "share_of_atoms": 0.208, "formation_energy_eV_per_atom": -0.168, "structure_is_by_analogy": true}, {"formula": "BaTe", "space_group": "Fm-3m", "share_of_atoms": 0.167, "formation_energy_eV_per_atom": -2.114, "structure_is_from": "the Materials Project"}, {"formula": "Ni", "share_of_atoms": 0.042}], "energy_above_that_mixture_meV_per_atom": 70}, "notes_on_the_results": {"notes": ["The crystal's relaxation began in space group Cmcm with 12 atoms in the primitive cell, and didn't keep that symmetry.", "Through its 8 Te, Ba shares faces with 2 Ba, edges with 4 Ba, 3 Ni and 6 Sc, and corners with 4 Ni and 4 Sc. Through its 4 Te, Ni shares edges with 3 Ba and 4 Sc, and corners with 4 Ba and 2 Ni (Ni–Te–Ni 113°). Through its 6 Te, each Sc shares edges with 6 Ba, 4 Ni and 2 Sc, and corners with 4 Ba and 2 Sc (Sc–Te–Sc 141°).", "The formation energy is relative to bcc Ba, ferromagnetic fcc Ni, hcp Sc (ferromagnetic in r²SCAN+rVV10, unlike the real metal; the moments lower that metal by about 40 meV per Sc atom) and trigonal Te.", "The Ni₃Te₂ in the mixture lies 9 meV per atom below a measured form, which is in space group P2_1/m (COD 1533591)."], "on_the_method": {"known_error": "On compounds with a large volume per atom in our tests, it missed measured formation enthalpies by 0.06 eV per atom and volumes by 1.7% on average. Its competing phases and elements may have used any of our builds. Put on one zero, their energies agreed within 0.13 meV per atom in nine of ten, but about one magnetic run in fifty ended in another state."}}, "run_times": {"relaxation_and_ground_state": ["The learned potential PET-OMat, first guess at the structure, which DFT may not use (12 atoms): 8 s on 4 vCPUs (Intel Xeon).", "r²SCAN+rVV10 single point, 2 runs (12 atoms): 23 s (120 k-points, light settings) and 53 s (48 k-points, spin-polarised) on 4 vCPUs (Intel Xeon).", "r²SCAN+rVV10 single point, 20 runs (spin-polarised): from 12 s (12 atoms, 108 k-points, light settings) to 2.2 min (24 atoms, 160 k-points) on 16 vCPUs (Intel Xeon), summing to 18 min.", "r²SCAN+rVV10 relaxation, 2 runs (spin-polarised): 50 s (12 atoms, 120 k-points, 9 steps) and 2.8 min (24 atoms, 54 k-points, 6 steps) on 16 vCPUs (Intel Xeon).", "r²SCAN+rVV10 single point with band energies (24 atoms, 160 k-points, bands at 105 k-points, spin-polarised): 4.0 min on 16 vCPUs (Intel Xeon).", "r²SCAN+rVV10 single point with density of states (24 atoms, 40 k-points, 320-point k-mesh for the density of states, spin-polarised): 3.6 min on 16 vCPUs (Intel Xeon).", "r²SCAN+rVV10+SOC single point with density of states (24 atoms, 40 k-points, 320-point k-mesh for the density of states): 8.2 min on 16 vCPUs (Intel Xeon).", "Together these used 10 vCPU-hours."]}}